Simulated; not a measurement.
{"formula": "CdMnH2Cl8", "space_group": "C2/m", "property": "band gap", "method": {"name": "HSE06, without phonons or spin–orbit coupling", "program": "dft", "known_error": "In our tests on 44 magnetic insulators of 3d metals, HSE06 missed the measured gap, mostly an edge of absorption, by 0.7 eV on average, and was usually too wide."}, "notes": ["The least direct gap is taken within one spin.", "HSE06's band edges were sought on its k-mesh, at points where the ground state's bands lie at or near their edges, and where its own levels pointed to a narrower gap. So a place that symmetry doesn't fix is usually taken from those bands, and is only rough.", "Coordinates of k are in the reciprocal axes of the conventional cell.", "The remaining notes are on the crystal's structure and ground state.", "r²SCAN+U+rVV10 can choose the wrong magnetic order, or give one to a crystal that really has none."], "caution": "The crystal's structure or ground state is in some doubt; see the notes after the results.", "values": {"band_gap_eV": 1.86, "gap_type": "indirect", "valence_top_at": "near k = (0.37, 0, −0.5)", "conduction_bottom_at": "zone-boundary point k = (0.5, 0.5, −0.5)", "least_direct_gap_eV": 1.98, "least_direct_gap_at": "near k = (0.25, 0, −0.5)", "sizes_of_the_largest_moments_within_atomic_spheres_μB": {"Mn": 3.17}}, "structure": {"cell": {"a": 9.789, "b": 7.458, "c": 7.168, "beta": 91.61}, "sites": [["Cd", "2a", 0, 0, 0], ["Mn", "2c", 0, 0, 0.5], ["H", "4i", 0.2653, 0, 0.7914], ["Cl", "4i", 0.2322, 0, 0.5164], ["Cl", "4i", 0.2768, 0, 0.979], ["Cl", "8j", 0.0038, 0.2225, 0.2769]], "relaxed_in": "r²SCAN+U+rVV10 (U = 1.7 eV on Mn)", "starting_structure": "a calculated one from the Alexandria database"}, "ground_state": {"method": "r²SCAN+U+rVV10", "program": "dft", "energy_above_hull_meV_per_atom": 35, "band_gap_eV": 0.9, "magnetic_order": "ferromagnetic", "kind_of_order_is_decided_in_this_method": false}, "notes_on_the_results": {"notes": ["Both edges belong to the majority spin.", "The remaining notes are on the crystal's structure and ground state.", "The crystal's relaxation moved far from the starting structure.", "The crystal's relaxation began in space group P-1 with 12 atoms in the primitive cell, and ended within 0.03 Å of the higher symmetry of space group C2/m.", "The magnetic order is undecided, since the lowest states are too close to rank with confidence.", "The gap depends on the order: in r²SCAN+U+rVV10 and on the same k-points, another state, with opposed spins and no net moment, has a gap that is 0.07 eV wider."]}, "run_times": {"this_property": ["HSE06 single point with band energies (12 atoms, 32 k-points, bands at 8 k-points, spin-polarised): 35 s on 16 vCPUs (Intel Xeon)."]}}